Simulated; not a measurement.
{"formula": "Cs2SnSe3", "space_group": "C2/m", "property": "spin–orbit splittings at the band edges", "method": {"name": "r²SCAN with spin–orbit coupling", "program": "dft", "known_error": "In our tests on 11 semiconductors with no atom heavier than tellurium, r²SCAN's split-off energies were typically 5% under the measured ones (in Carrier and Wei, arXiv:cond-mat/0403409), while its gaps are usually too narrow, and its spin splittings have had only one test against measurement (Sakano et al., arXiv:1205.3005)."}, "notes": ["The bands, and so the gap, were made self-consistent with spin–orbit coupling, with no atom moved.", "The crystal has an inversion, which with time reversal keeps every level twofold, so no band's spins are split.", "The remaining notes are on the crystal's structure and ground state.", "The gap in r²SCAN+rVV10 is typically 20 to 30% too narrow, by our tests."], "values": {"r²SCAN_gap_without_the_coupling_eV": 2.27, "r²SCAN_gap_with_the_coupling_eV": 2.27, "valence_top_at": "Γ", "conduction_bottom_at": "Γ", "valence_spin_splitting_meV": 0, "valence_spin_splitting_coefficient_α_eV_Å": 0, "conduction_spin_splitting_meV": 0, "conduction_spin_splitting_coefficient_α_eV_Å": 0}, "structure": {"cell": {"a": 14.515, "b": 7.469, "c": 10.479, "beta": 123.91}, "sites": [["Cs", "4i", 0.0863, 0, 0.3662], ["Cs", "4i", 0.3054, 0, 0.1792], ["Sn", "4i", 0.3794, 0, 0.8106], ["Se", "4g", 0, 0.2424, 0], ["Se", "4i", 0.1948, 0, 0.7707], ["Se", "4i", 0.3901, 0, 0.5834]], "relaxed_in": "r²SCAN+rVV10", "starting_structure": "a measured one from the Crystallography Open Database"}, "ground_state": {"method": "r²SCAN+rVV10", "program": "dft", "energy_above_hull_meV_per_atom": 0, "magnetic_order": "none"}, "notes_on_the_results": {"notes": ["Without the coupling, neither edge is a threefold level that lies clear of the other bands, so no split-off energy is given."]}, "run_times": {"this_property": ["r²SCAN single point, 2 runs (12 atoms): 8 s (24 k-points) and 13 s (96 k-points) on 4 vCPUs.", "r²SCAN single point with band energies, 3 runs (12 atoms, 24 k-points): from 14 s (bands at 17 k-points) to 24 s (bands at 60 k-points) on 4 vCPUs, summing to 53 s.", "r²SCAN+SOC single point with band energies (12 atoms, 24 k-points, with a search for the band edges over many further k-points): 26 s on 16 vCPUs (AMD EPYC).", "Together these used 12 vCPU-minutes."]}}